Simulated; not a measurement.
{"formula": "AgPd(SO4)2", "space_group": "P-1", "property": "magnetic ordering temperature, exchange couplings and magnons", "method": {"name": "r²SCAN fit to collinear orders' energies, with a classical Monte Carlo", "program": "The DFT code and UppASD 6.0.2", "known_error": "On insulators in our tests, it came within a quarter of the measured ordering temperature for 8 of 17, and was mostly too high."}, "notes": ["These values belong to the calculated collinear order, which may well not be the real one, and another order would have others.", "The couplings are from the energies of collinear orders, with the relaxed crystal held. 21 runs were made, in cells of up to 48 atoms. The k-meshes have 36 to 72 points.", "The Curie–Weiss temperature is much rougher than an ordering temperature, and can have the wrong sign where couplings compete.", "A coupling's neighbours are the number of such pairs that an atom of its first site has, on average.", "With the same couplings, quantum spins S would have mean-field and Curie–Weiss temperatures (S + 1)/S times as large as these classical ones.", "The remaining notes are on the crystal's structure and ground state.", "r²SCAN can choose the wrong magnetic order, or give one to a crystal that really has none."], "caution": "Some of these results are doubtful; see the notes after them.", "values": {"neel_temperature_K": null, "mean_field_temperature_K": null, "curie_weiss_temperature_K": -12, "model_keeps_the_order": null, "magnon_bandwidth_meV": null, "mean_spins_with_what_they_induce_μB": {"Pd": 1.0}, "chief_couplings": [{"pair": "Pd–Pd", "distance_Å": 4.66, "neighbours": 2, "spins": "opposed", "J_meV": -0.38}, {"pair": "Pd–Pd", "distance_Å": 4.76, "neighbours": 2, "spins": "opposed", "J_meV": -0.88}, {"pair": "Pd–Pd", "distance_Å": 4.78, "neighbours": 2, "spins": "parallel", "J_meV": -0.17}, {"pair": "Pd–Pd", "distance_Å": 8.05, "neighbours": 2, "spins": "opposed", "J_meV": -0.04}, {"pair": "Pd–Pd", "distance_Å": 8.99, "neighbours": 2, "spins": "parallel", "J_meV": -0.06}]}, "structure": {"cell": {"a": 4.663, "b": 4.756, "c": 7.794, "alpha": 75.55, "beta": 73, "gamma": 60.92}, "sites": [["Ag", "1a", 0, 0, 0], ["Pd", "1h", 0.5, 0.5, 0.5], ["S", "2i", 0.2344, 0.2517, 0.259], ["O", "2i", 0.0894, 0.4709, 0.6693], ["O", "2i", 0.2119, 0.9429, 0.318], ["O", "2i", 0.3078, 0.3185, 0.0626], ["O", "2i", 0.4873, 0.766, 0.671]], "relaxed_in": "r²SCAN", "starting_structure": "a calculated one from the Alexandria database"}, "ground_state": {"method": "r²SCAN", "program": "dft", "energy_above_hull_meV_per_atom": 18, "magnetic_order": "antiferromagnetic"}, "notes_on_the_results": {"notes": ["They are fitted to E = −Σ J e·e over pairs of unit vectors, so a positive J favours parallel spins. There are 10 couplings, out to 9.3 Å, which take in those of longer bonds. Of the couplings, 5 are too small to tell from none, and taken as none. The fit has no separate term for 3 bonds within that reach, the shortest at 8.15 Å, so their couplings are either missing or taken in by others. The fit misses the energies by 0.04 meV per spin, where those energies span 2.7 meV per spin. With only 7 of the couplings it misses by 0.06, so the others may be standing in for something else, and the results are rough.", "All of one atom's couplings add up to: Pd +2.15 meV. In such a sum each counts as positive where it favours this order. In the model, parallel spins lie 2.6 meV per spin above this order, with the structure held.", "Cooled in UppASD, the model ends in a spiral or canted state, 0.04 meV per spin below this order. That gain is 3.3% of the cooled state's energy. In that state the Pd–Pd pairs at 8.05 Å that are opposed in this order have a mean cosine of +0.07, and the Pd–Pd pairs at 8.99 Å that are parallel in this order have a mean cosine of −0.72. The gain is under twice what the fit misses its own energies by, so it doesn't show which state is really lower.", "In a classical Monte Carlo (UppASD) the cooled state orders at 3.5 K, against 8.6 K in mean field. Since that state isn't the collinear order that was calculated, neither of its temperatures is given as a value.", "The remaining notes are on the crystal's structure and ground state.", "The crystal's relaxation began in space group R-3 with 12 atoms in the primitive cell, and didn't keep that symmetry.", "Without a U, the gap in r²SCAN of a compound with moments on an open d shell can be several times too narrow."]}, "run_times": {"this_property": ["r²SCAN single point, 21 runs (spin-polarised): from 8 s (24 atoms, 72 k-points) to 2.1 min (48 atoms, 48 k-points) on 16 vCPUs, summing to 15 min.", "UppASD, classical Heisenberg Monte Carlo temperature scan with the model's ground state (2 spins and 10 couplings per cell, supercells of some thousands of spins): 28 s on 16 vCPUs (AMD EPYC).", "Together these used 4.2 vCPU-hours."]}}